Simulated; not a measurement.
{"formula": "C8H16MnN6O8", "space_group": "P2_1/c", "property": "effective masses", "method": {"name": "r²SCAN+rVV10 without spin–orbit coupling or phonons, as the bare bands' conductivity masses, averaged over each edge's carriers at 300 K", "program": "The DFT code and BoltzTraP2 26.3.1"}, "notes": ["A carrier's mass is the harmonic mean over directions.", "The distance to the next band is the least at one k-point, among the states within 0.1 eV of the edge.", "A density-of-states mass is that of one band with both spins which would hold as many carriers.", "The moments are held in their order, which a real crystal may have lost at 300 K. Another order, even of nearly the same energy, can halve or double a heavy mass.", "Values are capped at 50 mₑ. A heavier mass is only rough, and the interpolation's noise can make it far too light.", "Coordinates of k are in the reciprocal axes of the conventional cell.", "The remaining notes are on the crystal's structure and ground state.", "Without a U, the gap in r²SCAN+rVV10 of a compound with moments on an open d shell can be several times too narrow.", "r²SCAN+rVV10 can choose the wrong magnetic order, or give one to a crystal that really has none."], "caution": "Some of these results are doubtful; see the notes after them.", "values": {"electron_mass_mₑ": "over 50", "electron_masses_by_direction_mₑ": {"at 4° from a": 21, "along b": "over 50", "at 4° from the normal to the ab plane": "over 50"}, "electron_density_of_states_mass_mₑ": 12, "effective_density_of_conduction_states_at_300_K_per_cm3": 1e+21, "conduction_bottom_at": "Γ", "distance_to_the_next_conduction_band_of_its_spin_eV": 0.0, "distance_to_the_conduction_bottom_of_the_other_spin_eV": 0.33, "hole_mass_mₑ": "over 50", "hole_masses_by_direction_mₑ": {"at 10° from c": "over 50", "along b": "over 50", "at 10° from the normal to the bc plane": "over 50"}, "hole_density_of_states_mass_mₑ": 17, "effective_density_of_valence_states_at_300_K_per_cm3": 1.8e+21, "valence_top_at": "zone-boundary point k = (0.5, 0, 0)", "distance_to_the_next_valence_band_of_its_spin_eV": 0.0, "distance_to_the_valence_top_of_the_other_spin_eV": 0.88}, "structure": {"cell": {"a": 9.436, "b": 7.278, "c": 12.268, "beta": 115.56}, "sites": [["Mn", "2a", 0, 0, 0], ["C", "4e", 0.3597, 0.0734, 0.83], ["C", "4e", 0.3842, 0.7386, 0.8497], ["C", "4e", 0.3852, 0.0606, 0.1039], ["C", "4e", 0.4542, 0.5833, 0.3571], ["O", "4e", 0.0084, 0.0934, 0.17], ["O", "4e", 0.0548, 0.7231, 0.0803], ["O", "4e", 0.1974, 0.9934, 0.4845], ["O", "4e", 0.2371, 0.7231, 0.8162], ["N", "4e", 0.2502, 0.045, 0.0696], ["N", "4e", 0.2822, 0.2048, 0.8088], ["N", "4e", 0.4738, 0.5884, 0.877], ["H", "4e", 0.0846, 0.6465, 0.3265], ["H", "4e", 0.1001, 0.1667, 0.2215], ["H", "4e", 0.1151, 0.6458, 0.0478], ["H", "4e", 0.1223, 0.7398, 0.1673], ["H", "4e", 0.1159, 0.0885, 0.4523], ["H", "4e", 0.2004, 0.5677, 0.9143], ["H", "4e", 0.4184, 0.0339, 0.367], ["H", "4e", 0.4065, 0.0889, 0.5836]], "relaxed_in": "r²SCAN+rVV10", "starting_structure": "a measured one from the Crystallography Open Database"}, "ground_state": {"method": "r²SCAN+rVV10", "program": "dft", "energy_above_hull_meV_per_atom": 167, "magnetic_order": "ferromagnetic", "kind_of_order_is_decided_in_this_method": false}, "notes_on_the_results": {"notes": ["Electrons, whose edge lies at Γ: 20.6 mₑ at 4° from a, 190 along b and 490 at 4° from the normal to the ab plane, with a harmonic mean of 54. Their density-of-states mass, that of one band with both spins which would hold as many carriers as all their valleys do, is 11.7 mₑ. At the edge's own wavevector, the next band of its spin lies 0.02 eV higher. Among the states within 0.1 eV of the edge, that vertical distance falls to zero. The other spin's edge lies about 0.33 eV higher.", "Holes, whose edge lies at the zone-boundary point k = (0.5, 0, 0): 250 mₑ at 10° from c, 590 along b and 900 at 10° from the normal to the bc plane, with a harmonic mean of 440. Their density-of-states mass, that of one band with both spins which would hold as many carriers as all their valleys do, is 17.2 mₑ. At the edge's own wavevector, the next band of its spin lies 0.01 eV lower. Among the states within 0.1 eV of the edge, that vertical distance falls to zero. The other spin's edge lies about 0.88 eV lower.", "The interpolation failed our checks on a uniform k-mesh of 72 points, so these masses are from one of 200, with any finer points near the band edges.", "A check of the slopes at some points suggests that the interpolation makes the electrons about 11% too heavy.", "The remaining notes are on the crystal's structure and ground state.", "Its volume ends 7% smaller than in the measured structure from which it began. The calculation leaves out thermal and zero-point expansion.", "The magnetic order is undecided, since the lowest states are too close to rank with confidence. The spins lie 7.1 Å or more apart and hardly couple, so they would be paramagnetic at all but the lowest temperatures."], "on_the_method": {"known_error": "We have no test on magnets or on crystals of molecules or on bands as narrow as its electrons' and holes', whose masses depend strongly on the functional, and whose real carriers often hop as small polarons."}}, "run_times": {"this_property": ["r²SCAN+rVV10 single point with band energies, 9 runs (78 atoms, 60 k-points, spin-polarised): from 36 s (bands at 26 k-points) to 3.6 min (bands at 320 k-points) on 16 vCPUs (AMD EPYC), summing to 19 min.", "BoltzTraP2, band interpolation and Boltzmann transport, 2 runs (78 atoms, 14 bands): 4 s (80 irreducible k-points) and 4 s (169 irreducible k-points) on 4 vCPUs (AMD EPYC).", "Together these used 5.2 vCPU-hours."]}}